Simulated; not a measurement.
{"formula": "TbCu2Ge2", "space_group": "I4/mmm", "property": "Bader charges", "method": {"name": "r²SCAN, with Bader's analysis of the density", "program": "our DFT code", "known_error": "In our tests on ten compounds of lanthanides with 4f in the core, our DFT code's charge on the lanthanide was 0.03 to 0.08 e higher than VASP's, and no other element's differed by more."}, "notes": ["A Bader charge is not an oxidation state: in a salt it's usually smaller, and in an alloy it also counts how the atoms share the space.", "Our own script averages the atoms' charges, and gives any maximum of the density on a bond between two like atoms of a non-metal or metalloid to those atoms.", "Electrons between the atoms, as in an electride, count as an atom's unless the density has a maximum there.", "The remaining notes are on the crystal's structure and ground state.", "Tb is calculated as trivalent, with its 4f electrons held in the core, so their moment and levels are left out. Its PAW file is pslibrary's, regenerated with an added f projector that was set by agreement with VASP."], "structure": {"cell": {"a": 4.04, "c": 10.219}, "sites": [["Tb", "2a", 0, 0, 0], ["Cu", "4d", 0, 0.5, 0.25], ["Ge", "4e", 0, 0, 0.3801]], "relaxed_in": "r²SCAN", "starting_structure": "a calculated one from the Materials Project"}, "values": {"mean_charges_e": {"Tb": 1.6, "Cu": -0.16, "Ge": -0.65}, "mean_basin_volumes_Å3": {"Tb": 17.2, "Cu": 14.0, "Ge": 19.1}}, "ground_state": {"method": "r²SCAN", "program": "our DFT code", "energy_above_hull_meV_per_atom": 0, "magnetic_order_without_4f_moments": "none"}, "run_times": {"this_property": ["Our DFT code, r²SCAN single point with Bader charges (5 atoms, 1,125 k-points): 15 s on 4 vCPUs (AMD EPYC)."]}}